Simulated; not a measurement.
{"material": "amorphous SiO₂/largely crystalline HfO₂ with an oxide layer of P", "family": "dipole layers between amorphous silica and largely crystalline hafnia", "design": {"dopant": "P", "codopant": null, "share": 50}, "added_cations_1e14_per_cm2": {"P": 7.26}, "method": "Learned potentials made this structure. NEP89 quenched the two films, and PET-MAD relaxed them, and then, with every mass set to 25 u, melted the middle of the stack at 5000 K, held it at 3200 K for 4.5 ps, cooled it to 1400 K in 9 ps and then to 100 K, and relaxed it. r²SCAN at 500 eV (PAW, Γ point, dipole correction) then relaxed it for up to 12 steps, towards 0.12 eV/Å. Atoms tagged 0 stayed where the potentials put them, and those tagged 2 moved as one body. The undoped stacks' and crystalline oxides' values were calculated beforehand in the DFT code, with the same PAW files. A threshold shift is the vacuum step of a blank, which is the same stack with a layer of HfO₂, less this stack's. In trials with P alone, no chain of bonds joined the silica to the hafnia in 3 of 16 cells. The shift of such a cell is that of two separate faces with the oxide between them, and not of a bonded gate stack.", "check_against_measurements": "This method missed its check: for six elements, differences between mean shifts were 0.32 V off, where 0.25 was allowed and predicting no change gives 0.44. That supports a large change's direction, and not its size. The other quantities are unchecked. No measured shift was compared for P.", "limits": "There is no silicon channel, gate metal or fixed charge, and the layer was put at the interface by hand. The potentials have no explicit long-range electrostatics. PET-MAD's energies favour large dipoles more than r²SCAN's do, so it probably exaggerates differences between layers. The slab's free faces can set its gap. The melt's height is fixed by an assumed volume for each oxide, which the added thickness mostly repeats.", "note": "This is one small glass. Its step scatters from glass to glass by 0.6 to 1.2 V, depending on the layer, so only the mean of many is a prediction. A state's shares are as the DFT code divides it among the atoms, and another division would give other shares.", "zero_of_the_shifts": "The blank only adds HfO₂ to HfO₂, which should shift nothing, yet its vacuum step lies 0.26 ± 0.05 V from that of the stack with no layer, for an unknown cause. So the zero of these shifts is unsure by about that much, and those from the blank were mostly more negative than the measured ones.", "threshold_shift_of_all_cells_V": {"mean": -0.386, "standard_error": 0.126, "cells": 123, "mean_from_the_stack_with_no_layer": -0.117}, "r2SCAN": {"vacuum_step_hafnia_less_silica_eV": -1.151, "slab_gap_eV": 4.187, "highest_filled_state_shares": {"O": 0.94, "Si": 0.0, "Hf": 0.06, "P": 0.0}, "lowest_empty_state_shares": {"O": 0.4, "Si": 0.0, "Hf": 0.6, "P": 0.0}, "threshold_shift_V": 0.186, "largest_force_left_eV_per_angstrom": 0.102, "dopants": {"P": {"effective_coordination_number": 3.84, "oxygen_bond_angstrom": 1.531, "share_of_its_oxygens_on_Si": 0.12, "share_of_its_oxygens_on_Hf": 0.58}}, "Si_O_Si_bridges": 46, "oxygens_on_one_Si": 4, "O_O_bonds": 0}, "HSE06_on_that_structure": {"vacuum_step_hafnia_less_silica_eV": -1.217, "slab_gap_eV": 5.229}, "structure_from_the_learned_potentials": {"cell_angstrom": [10.5, 10.5, 30.0], "elements": "O Si Si Si O O O Si O O O O O O O Si O O Si Si O O Si O O Si O O Si O Si O Si O Si O O O Si O O O O O Si Si O O O Si O O O O Si O O Si O O O O O Si O Si O Si Si Si O O O O Hf O O O Hf Hf O Hf O Hf Hf O O Hf O O O O Hf O O O O Hf Hf O O O Hf O O Hf O O O O Hf O Hf Hf O O Hf Hf Hf O O O O O O O O O Hf O O Hf Hf Hf Hf O O O O Hf O O O O O O P P O P O O P O O O O P P O O O O O O O O O O P P O", "tags": "0001010110010101001110110111000101111000000100001001010101111010110001011212121111122222121211121222222211212221121212112122121111212212112221111111111111111111111111111111", "positions_angstrom": [[7.743, 0.365, 5.376], [9.655, 6.299, 7.995], [7.18, 1.645, 6.251], [8.543, 6.643, 10.91], [1.966, 5.513, 5.578], [2.383, 3.361, 9.471], [10.245, 7.582, 7.21], [1.863, 9.695, 10.128], [1.126, 7.056, 13.084], [6.762, 8.245, 5.182], [7.498, 1.3, 7.829], [0.344, 9.988, 10.748], [8.402, 5.485, 7.344], [6.217, 9.473, 12.371], [0.429, 5.288, 7.917], [10.173, 0.829, 11.435], [3.124, 0.401, 6.603], [3.268, 7.054, 7.341], [5.278, 8.216, 12.918], [3.564, 4.436, 12.239], [7.244, 5.695, 10.607], [9.973, 4.476, 5.625], [5.643, 5.83, 10.823], [3.932, 4.361, 13.835], [5.882, 6.712, 7.169], [0.037, 5.846, 13.251], [8.234, 8.156, 11.383], [7.105, 10.011, 9.918], [1.796, 0.036, 7.473], [5.55, 1.588, 6.052], [4.544, 6.226, 7.927], [2.493, 0.716, 10.408], [3.195, 3.532, 8.019], [9.368, 6.695, 9.525], [1.235, 2.84, 13.151], [0.298, 1.545, 12.797], [2.502, 3.188, 12.162], [1.057, 1.199, 8.367], [6.973, 10.341, 8.378], [4.412, 6.795, 5.042], [4.245, 4.676, 7.545], [9.366, 8.758, 5.191], [4.045, 2.17, 8.128], [4.943, 4.436, 11.367], [7.913, 9.271, 5.771], [8.308, 4.665, 5.947], [7.144, 5.593, 5.144], [2.264, 9.379, 8.518], [4.231, 7.226, 17.547], [2.872, 6.86, 5.763], [5.365, 10.351, 8.02], [4.83, 6.304, 9.502], [7.734, 9.245, 7.42], [2.247, 8.304, 10.878], [6.051, 6.814, 5.557], [0.127, 2.097, 10.465], [7.751, 3.126, 5.921], [7.562, 9.631, 11.426], [9.339, 9.528, 14.153], [3.626, 8.256, 12.987], [8.022, 6.922, 16.089], [1.903, 3.441, 7.007], [9.416, 5.962, 12.109], [0.908, 4.65, 6.484], [2.904, 5.863, 11.848], [2.486, 7.403, 12.209], [0.64, 10.018, 6.502], [0.274, 8.526, 6.01], [4.538, 0.976, 7.17], [1.585, 1.943, 9.718], [1.712, 7.989, 5.373], [8.637, 0.352, 11.744], [2.66, 6.428, 19.2], [2.216, 5.871, 23.136], [2.017, 3.006, 19.913], [10.189, 2.375, 22.93], [10.304, 6.595, 17.203], [2.217, 9.371, 23.139], [5.502, 2.443, 20.528], [6.986, 5.945, 20.752], [1.527, 4.599, 21.256], [10.081, 5.336, 20.677], [3.758, 1.582, 19.532], [3.683, 9.37, 24.536], [6.347, 0.627, 23.435], [7.462, 2.378, 23.137], [4.934, 5.876, 22.952], [6.347, 7.625, 23.435], [10.286, 8.544, 18.827], [4.978, 0.624, 24.909], [1.16, 10.34, 14.838], [7.793, 4.127, 24.953], [9.763, 8.787, 20.905], [5.13, 6.055, 19.921], [8.259, 5.266, 19.324], [7.46, 9.376, 23.14], [3.618, 7.796, 21.439], [3.682, 2.369, 24.537], [8.939, 2.375, 24.517], [10.232, 7.625, 24.884], [7.791, 0.628, 24.952], [10.188, 5.874, 22.929], [3.681, 5.87, 24.534], [4.934, 9.375, 22.953], [0.808, 7.57, 21.316], [4.058, 1.927, 17.559], [2.534, 7.619, 24.953], [9.088, 0.156, 20.871], [2.535, 4.12, 24.952], [4.978, 7.621, 24.91], [1.103, 0.62, 23.417], [2.856, 3.556, 18.012], [3.379, 5.917, 21.244], [1.102, 4.12, 23.415], [9.046, 4.015, 21.505], [2.534, 0.62, 24.958], [7.506, 3.851, 18.111], [8.939, 5.874, 24.517], [4.349, 5.016, 18.329], [1.743, 2.339, 14.65], [10.233, 4.122, 24.885], [8.752, 7.092, 20.901], [10.23, 0.625, 24.885], [4.978, 4.124, 24.911], [6.297, 4.157, 21.382], [4.935, 2.377, 22.954], [5.781, 0.571, 21.27], [5.573, 0.532, 17.496], [4.973, 9.161, 20.831], [6.32, 7.79, 21.382], [2.217, 2.369, 23.139], [5.92, 6.825, 16.077], [1.102, 7.621, 23.415], [8.938, 9.374, 24.517], [9.512, 2.109, 20.603], [7.461, 5.875, 23.138], [5.494, 3.251, 18.488], [8.931, 4.614, 16.63], [7.792, 7.625, 24.951], [6.347, 4.126, 23.435], [10.188, 9.375, 22.93], [9.68, 0.731, 16.055], [1.026, 1.551, 20.817], [10.347, 8.872, 16.335], [0.527, 4.295, 13.32], [3.823, 3.991, 20.431], [9.192, 5.99, 16.121], [4.772, 4.337, 15.14], [4.737, 2.958, 15.786], [0.297, 8.036, 17.535], [7.923, 2.179, 16.938], [6.246, 5.392, 17.575], [3.114, 7.721, 18.443], [7.977, 10.252, 17.632], [2.618, 0.946, 16.505], [4.094, 5.355, 16.11], [6.133, 4.965, 14.883], [8.82, 1.057, 17.373], [6.424, 9.814, 17.781], [9.944, 6.077, 14.784], [9.773, 1.299, 18.482], [1.854, 8.028, 17.457], [5.704, 7.745, 14.377], [7.529, 2.5, 19.716], [3.458, 0.525, 14.095], [5.525, 7.014, 11.875], [3.44, 8.974, 19.184], [6.271, 9.288, 19.185], [6.259, 8.741, 16.756], [10.195, 10.015, 15.211], [2.385, 0.932, 14.986], [0.091, 3.671, 19.451]]}, "structure_after_r2SCAN": {"cell_angstrom": [10.5, 10.5, 30.0], "elements": "O Si Si Si O O O Si O O O O O O O Si O O Si Si O O Si O O Si O O Si O Si O Si O Si O O O Si O O O O O Si Si O O O Si O O O O Si O O Si O O O O O Si O Si O Si Si Si O O O O Hf O O O Hf Hf O Hf O Hf Hf O O Hf O O O O Hf O O O O Hf Hf O O O Hf O O Hf O O O O Hf O Hf Hf O O Hf Hf Hf O O O O O O O O O Hf O O Hf Hf Hf Hf O O O O Hf O O O O O O P P O P O O P O O O O P P O O O O O O O O O O P P O", "tags": "0001010110010101001110110111000101111000000100001001010101111010110001011212121111122222121211121222222211212221121212112122121111212212112221111111111111111111111111111111", "positions_angstrom": [[7.743, 0.365, 5.376], [9.655, 6.299, 7.995], [7.18, 1.645, 6.251], [8.648, 6.758, 10.929], [1.966, 5.513, 5.578], [2.398, 3.392, 9.466], [10.245, 7.582, 7.21], [1.973, 9.748, 10.141], [1.271, 7.224, 13.012], [6.762, 8.245, 5.182], [7.498, 1.3, 7.829], [0.514, 10.045, 10.892], [8.402, 5.485, 7.344], [6.344, 9.645, 12.348], [0.429, 5.288, 7.917], [10.328, 0.909, 11.529], [3.124, 0.401, 6.603], [3.268, 7.054, 7.341], [5.416, 8.4, 12.909], [3.796, 4.597, 12.353], [7.341, 5.832, 10.624], [9.973, 4.476, 5.625], [5.742, 5.971, 10.829], [4.229, 4.641, 13.93], [5.882, 6.712, 7.169], [0.201, 6.018, 13.232], [8.358, 8.283, 11.37], [7.195, 10.092, 9.916], [1.796, 0.036, 7.473], [5.55, 1.588, 6.052], [4.544, 6.226, 7.927], [2.602, 0.776, 10.346], [3.195, 3.532, 8.019], [9.443, 6.737, 9.525], [1.425, 3.026, 13.188], [0.523, 1.7, 12.832], [2.742, 3.353, 12.267], [1.057, 1.199, 8.367], [6.973, 10.341, 8.378], [4.412, 6.795, 5.042], [4.245, 4.676, 7.545], [9.366, 8.758, 5.191], [4.045, 2.17, 8.128], [5.129, 4.566, 11.429], [7.913, 9.271, 5.771], [8.308, 4.665, 5.947], [7.144, 5.593, 5.144], [2.264, 9.379, 8.518], [4.58, 7.701, 17.518], [2.872, 6.86, 5.763], [5.365, 10.351, 8.02], [4.882, 6.344, 9.498], [7.734, 9.245, 7.42], [2.468, 8.388, 10.856], [6.051, 6.814, 5.557], [0.212, 2.131, 10.488], [7.751, 3.126, 5.921], [7.69, 9.759, 11.419], [9.71, 9.992, 14.183], [3.768, 8.433, 13.018], [8.386, 7.297, 16.081], [1.903, 3.441, 7.007], [9.518, 6.118, 12.15], [0.908, 4.65, 6.484], [3.112, 6.001, 11.927], [2.669, 7.541, 12.22], [0.64, 10.018, 6.502], [0.274, 8.526, 6.01], [4.538, 0.976, 7.17], [1.628, 1.962, 9.693], [1.712, 7.989, 5.373], [8.775, 0.457, 11.756], [3.026, 6.959, 19.215], [2.614, 6.47, 23.169], [2.392, 3.548, 19.993], [10.587, 2.975, 22.963], [10.694, 7.017, 17.169], [2.615, 9.97, 23.172], [5.884, 3.013, 20.607], [7.355, 6.535, 20.778], [1.9, 5.179, 21.3], [10.45, 5.913, 20.726], [4.144, 2.084, 19.645], [4.081, 9.969, 24.57], [6.745, 1.226, 23.468], [7.86, 2.977, 23.17], [5.332, 6.475, 22.986], [6.745, 8.224, 23.468], [10.663, 8.916, 18.87], [5.376, 1.223, 24.942], [1.534, 10.666, 15.01], [8.191, 4.726, 24.986], [10.167, 9.353, 20.932], [5.502, 6.618, 19.939], [8.62, 5.822, 19.366], [7.858, 9.976, 23.173], [3.989, 8.393, 21.464], [4.08, 2.969, 24.57], [9.337, 2.974, 24.55], [10.63, 8.225, 24.917], [8.189, 1.227, 24.985], [10.586, 6.474, 22.963], [4.079, 6.469, 24.568], [5.332, 9.975, 22.987], [1.212, 8.15, 21.354], [4.43, 2.368, 17.657], [2.932, 8.219, 24.986], [9.479, 0.721, 20.926], [2.933, 4.719, 24.986], [5.376, 8.221, 24.943], [1.501, 1.22, 23.451], [3.233, 4.019, 18.087], [3.748, 6.519, 21.272], [1.5, 4.719, 23.448], [9.418, 4.618, 21.574], [2.932, 1.219, 24.991], [7.884, 4.34, 18.197], [9.337, 6.473, 24.55], [4.711, 5.492, 18.389], [1.943, 2.634, 14.711], [10.631, 4.721, 24.919], [9.134, 7.675, 20.952], [10.628, 1.224, 24.918], [5.376, 4.723, 24.944], [6.673, 4.749, 21.417], [5.333, 2.976, 22.987], [6.193, 1.14, 21.306], [5.93, 0.963, 17.494], [5.356, 9.744, 20.847], [6.69, 8.385, 21.416], [2.615, 2.968, 23.172], [6.274, 7.243, 16.106], [1.5, 8.22, 23.448], [9.336, 9.974, 24.55], [9.896, 2.669, 20.692], [7.859, 6.475, 23.171], [5.866, 3.724, 18.562], [9.311, 5.017, 16.738], [8.19, 8.224, 24.985], [6.745, 4.725, 23.469], [10.586, 9.974, 22.963], [10.035, 1.198, 16.096], [1.419, 2.079, 20.903], [10.58, 9.31, 16.411], [0.668, 4.463, 13.278], [4.194, 4.562, 20.473], [9.552, 6.364, 16.153], [5.116, 4.716, 15.21], [5.094, 3.36, 15.899], [0.647, 8.463, 17.548], [8.253, 2.649, 17.008], [6.604, 5.853, 17.622], [3.482, 8.227, 18.418], [8.354, 10.725, 17.669], [2.967, 1.408, 16.609], [4.448, 5.759, 16.157], [6.472, 5.327, 14.917], [9.182, 1.548, 17.419], [6.807, 10.262, 17.777], [10.254, 6.318, 14.796], [10.136, 1.811, 18.523], [2.204, 8.512, 17.432], [5.899, 8.02, 14.376], [7.929, 3.053, 19.812], [3.787, 0.919, 14.206], [5.629, 7.188, 11.859], [3.821, 9.484, 19.14], [6.641, 9.75, 19.187], [6.679, 9.174, 16.756], [10.528, 10.448, 15.283], [2.709, 1.305, 15.1], [0.468, 4.197, 19.53]]}, "run_times": ["melt and quench of 2 cells with the learned potential PET-MAD, 64 runs (172 atoms): 2,562 to 6,478 s each on 4 vCPUs (AMD EPYC, Intel Xeon).", "r²SCAN relaxation, 127 runs (172 atoms): 106 to 929 s each on 16 vCPUs (AMD EPYC, Intel Xeon).", "HSE06 single point, 4 runs (172 atoms): 365 to 768 s each on 16 vCPUs (AMD EPYC, Intel Xeon)."]}